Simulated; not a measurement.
{"formula": "C10H14O5", "space_group": "P-1", "property": "spin–orbit splittings at the band edges", "method": {"name": "r²SCAN with spin–orbit coupling", "program": "dft", "known_error": "In our tests on 11 semiconductors with no atom heavier than tellurium, r²SCAN's split-off energies were typically 5% under the measured ones (in Carrier and Wei, arXiv:cond-mat/0403409), while its gaps are usually too narrow, and its spin splittings have had only one test against measurement (Sakano et al., arXiv:1205.3005)."}, "notes": ["The bands, and so the gap, were made self-consistent with spin–orbit coupling, with no atom moved.", "The crystal has an inversion, which with time reversal keeps every level twofold, so no band's spins are split.", "The remaining notes are on the crystal's structure and ground state.", "In a crystal of molecules, the gap in r²SCAN+rVV10 was typically 35 to 45% narrower than by G₀W₀ in our tests."], "structure": {"cell": {"a": 7.324, "b": 8.26, "c": 8.874, "alpha": 85, "beta": 68.8, "gamma": 81.5}, "sites": [["C", "2i", 0.0188, 0.3964, 0.2862], ["C", "2i", 0.0819, 0.5618, 0.2818], ["C", "2i", 0.1473, 0.6236, 0.7558], ["C", "2i", 0.1917, 0.7921, 0.7701], ["C", "2i", 0.1908, 0.9141, 0.6291], ["C", "2i", 0.2765, 0.5109, 0.8011], ["C", "2i", 0.2798, 0.8622, 0.4587], ["C", "2i", 0.2915, 0.3304, 0.8191], ["C", "2i", 0.4021, 0.7545, 0.7816], ["C", "2i", 0.4328, 0.8488, 0.9067], ["H", "2i", 0.0248, 0.3644, 0.6203], ["H", "2i", 0.022, 0.9765, 0.8811], ["H", "2i", 0.0898, 0.6307, 0.1694], ["H", "2i", 0.2819, 0.2772, 0.7144], ["H", "2i", 0.2254, 0.547, 0.2953], ["H", "2i", 0.3319, 0.7319, 0.4508], ["H", "2i", 0.1692, 0.8946, 0.4018], ["H", "2i", 0.1714, 0.2908, 0.9252], ["H", "2i", 0.3321, 0.8211, 0.0278], ["H", "2i", 0.3241, 0.2508, 0.359], ["H", "2i", 0.4031, 0.9322, 0.3969], ["H", "2i", 0.4047, 0.9796, 0.88], ["H", "2i", 0.4315, 0.2831, 0.8328], ["H", "2i", 0.4145, 0.1803, 0.0996], ["O", "2i", 0.0547, 0.8626, 0.9129], ["O", "2i", 0.1103, 0.2713, 0.3273], ["O", "2i", 0.1164, 0.0541, 0.6646], ["O", "2i", 0.4119, 0.5773, 0.8347], ["O", "2i", 0.4563, 0.234, 0.3695]], "relaxed_in": "r²SCAN+rVV10", "starting_structure": "a measured one from the Crystallography Open Database"}, "values": {"r²SCAN_gap_without_the_coupling_eV": 3.58, "r²SCAN_gap_with_the_coupling_eV": 3.58, "valence_top_at": "Γ", "conduction_bottom_at": "Γ", "valence_spin_splitting_meV": 0, "valence_spin_splitting_coefficient_α_eV_Å": 0, "conduction_spin_splitting_meV": 0, "conduction_spin_splitting_coefficient_α_eV_Å": 0}, "ground_state": {"method": "r²SCAN+rVV10", "program": "dft", "energy_above_hull_meV_per_atom": 191, "magnetic_order": "none"}, "notes_on_the_results": {"notes": ["Without the coupling, neither edge is a threefold level that lies clear of the other bands, so no split-off energy is given.", "The remaining notes are on the crystal's structure and ground state.", "Its volume ends 6% smaller than in the measured structure from which it began. The calculation leaves out thermal and zero-point expansion."]}, "run_times": {"this_property": ["r²SCAN single point, 2 runs (58 atoms): 7 s (24 k-points) and 19 s (80 k-points) on 16 vCPUs.", "r²SCAN single point with band energies, 2 runs (58 atoms, 24 k-points): 8 s (bands at 7 k-points) and 19 s (bands at 106 k-points) on 16 vCPUs (AMD EPYC).", "r²SCAN+SOC single point with band energies (58 atoms, 24 k-points, with a search for the band edges over many further k-points): 41 s on 16 vCPUs (AMD EPYC).", "Together these used 25 vCPU-minutes."]}}